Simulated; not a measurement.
{"formula": "Cu2GeSe3", "space_group": "Cc", "property": "band gap under pressure", "method": {"name": "r²SCAN, from cells of slightly less and more volume with the shape and atoms relaxed, at 0 K", "program": "dft", "known_error": "In our tests of r²SCAN on nine mostly stiff crystals without moments, the gap's dE/d ln V was on average 1.0 eV from the measured one and its dE/dP 7 meV per GPa, though a soft crystal's error per GPa can be many times that."}, "notes": ["The remaining notes are on the crystal's structure and ground state.", "r²SCAN puts Cu's and Ag's filled d levels too high, so such a compound's gap is typically 0.6 to 1.1 eV too narrow, and can close."], "caution": "Some of these results are doubtful; see the notes after them.", "values": {"gap_slope_with_pressure_meV_per_GPa": 1.0, "gap_slope_with_log_volume_eV": -0.06, "least_direct_gap_slope_with_log_volume_eV": -0.16, "hydrostatic_bulk_modulus_GPa": 67.5}, "structure": {"cell": {"a": 6.785, "b": 11.821, "c": 6.826, "beta": 109.16}, "sites": [["Cu", "4a", 0, 0.0842, 0], ["Cu", "4a", 0.0121, 0.2522, 0.503], ["Ge", "4a", 0.023, 0.4129, 0.0198], ["Se", "4a", 0.3799, 0.0847, 0.1315], ["Se", "4a", 0.3855, 0.2498, 0.6325], ["Se", "4a", 0.3933, 0.415, 0.1281]], "relaxed_in": "r²SCAN", "starting_structure": "a measured one from the Crystallography Open Database"}, "ground_state": {"method": "r²SCAN", "program": "dft", "energy_above_hull_meV_per_atom": 12, "band_gap_eV": 0.07, "magnetic_order": "none"}, "notes_on_the_results": {"notes": ["With 1% less and more volume (steps of 0.01 in ln V), and the shape and atoms relaxed, the pressure changes by +0.69 and −0.66 GPa, which is a bulk modulus of 67.5 GPa. Each 1% of volume changes a by 0.33%, b by 0.32% and c by 0.35%, and the angles too.", "The r²SCAN gap changes by +1 meV when squeezed and by 0 meV when stretched, so dE/d ln V is −0.06 eV and dE/dP is 1.0 meV per GPa.", "The least direct gap changes by +2 meV when squeezed and by −1 meV when stretched, so its dE/d ln V is −0.16 eV and its dE/dP is 2.4 meV per GPa.", "A slope of under 1 eV in the volume is within the method's error, so even its sign is unsure."]}, "run_times": {"this_property": ["r²SCAN relaxation in a fixed cell, 7 runs (12 atoms, 360 k-points): from 93 s (1 step) to 3.4 min (3 steps) on 16 vCPUs, summing to 18 min.", "r²SCAN single point with band energies, 3 runs (12 atoms, 192 k-points): from 46 s (bands at 272 k-points) to 57 s (bands at 275 k-points) on 16 vCPUs (AMD EPYC), summing to 2.5 min.", "Together these used 5.3 vCPU-hours."]}}